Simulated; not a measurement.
{"formula": "LiCl", "space_group": "Fm-3m", "property": "the optical frequencies, with the atoms that move in each", "method": {"name": "lattice dynamics at Γ, starting from the crystal as relaxed in RPBE", "program": "our DFT code", "run_in": "RPBE", "as_run": ["Our DFT code calculated the vibrations at Γ by perturbation theory in RPBE, for the relaxed crystal."], "in_general": "The harmonic frequencies at the zone centre of the primitive cell are calculated in the ground state's own method and magnetic order, for a metal or an insulator. They leave out the longitudinal shift, anharmonicity and the rest of the zone, so they can't show that a crystal is stable. Against 15 or more crystals' measurements, r²SCAN's and HSE06's highest frequency was typically 2 or 3% off, more if soft. Our DFT code gives the force constants, or VASP the forces on displaced atoms, from which our own scripts take them. The scripts impose the crystal's symmetry and the acoustic sum rule, and find the modes."}, "notes": ["Our DFT code calculated the vibrations at Γ by perturbation theory in RPBE, for the relaxed crystal."], "structure": {"cell": {"a": 5.259}, "sites": [["Li", "4a", 0, 0, 0], ["Cl", "4b", 0.5, 0.5, 0.5]], "relaxed_in": "RPBE", "starting_structure": "a measured one from the Crystallography Open Database"}, "values": {"lowest_optical_vibration_at_Γ_in_cm⁻¹": 130, "highest_vibration_at_Γ_without_the_longitudinal_shift_in_cm⁻¹": 130}, "notes_on_the_results": {"notes": ["Optical vibrations at Γ in cm⁻¹: 130 (×3). Its kinetic energy is 84% Li and 16% Cl. In a polar crystal these are the transverse frequencies.", "Each element's frequency in cm⁻¹, if one of its atoms moved in every primitive cell, all in step, with the other atoms held, as a root mean square over sites and directions: Li 118 and Cl 52. That leaves out the forces between an atom and its own copies, the nearest 3.7 Å away, so an atom that moved alone could be far faster. The root mean square of all the frequencies at Γ, with the three acoustic ones as zero, is 92 cm⁻¹."]}, "run_times": {"this_calculation": ["Our DFT code, RPBE DFPT Γ-point phonons with their ground state (2 atoms, 6×6×6 k-mesh): 2 s on 4 vCPUs (Intel Xeon)."]}}